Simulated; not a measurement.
{"material": "TiN(001) on SrO-ended SrTiO₃(001) (cubic perovskite structure)", "family": "metal films on oxides and halides", "design": {"metal": "TiN(001)", "substrate": "SrTiO3(001):SrO"}, "interface": "TiN(001) on SrO-ended SrTiO₃(001) (cubic perovskite structure)", "metal_structure": "rock salt", "model": "A clean film on a clean face, at 0 K. It is strained to a common cell with at least six of its atoms to a layer, and never to a smaller one or a multiple of that, even where the two lattices match, so it usually meets the face at many different sites. The work of adhesion is the work to part them, or twice the metal's surface energy if that is less. The contact angle follows from it by the Young–Dupré equation.", "method": "r²SCAN+rVV10 with PAW at 450 eV, in the DFT code. The learned potential PET-MAD searched for the face's reconstruction and the film's placing, and DFT relaxed the lowest that it found, with the ceramic's lower half held and the film's outer layers rigid. There is no dipole correction. Each material's crystal and surface energy, and an insulator's band edges, were calculated once beforehand, and aren't among this design's timed runs.", "check_against_measurements": {"summary": "The work of adhesion was compared with published wetting, mostly read at second hand (Harding 1970, Ogino 1973, Li 1992, Gladkikh 2015, and others). Nearly all is of liquid drops, whose works were divided by 0.78, the median ratio of the liquids' measured tensions to the calculated surface energies. On 46 pairs, changes were 0.73 J/m² off, against 0.84 for predicting none, but changes of substrate alone were no better than predicting none, and Fe, Co and Ni on silica came out about 1 J/m² too low. So the least change is supported only for a change of metal. A single contact angle, fitted to all pairs, does better, at 0.60. Pairs that reacted in the laboratory were left out, though some are allowed here, such as Ti on MgO. The angle was not scored, and the height and the barrier are unchecked. Three pairs that were found later, on Y₂O₃ and BaTiO₃, were missed by 0.4 to 0.6 J/m², and leave those figures nearly as they are. Only 16 of the listed crystals were compared, so the rest are unchecked, as are films of Sb, Bi and compounds.", "properties": {"work of adhesion": {"bar": "missed, with an error in a change of 0.73 J/m² where at most 0.45 was allowed, and 73% of signs right where 80% were needed", "least_change_taken_as_resolved": "0.8 J/m²"}}, "failed": {"a work of adhesion's change between two substrates": "an error in a change of 0.68 J/m², against a bar of 0.45 and 0.60 for predicting no change"}}, "known_limit": "The work to part is the strained film's, while the metal's surface energy is the unstrained one. The contact angle, the cap on the work of adhesion and any interface energy therefore mix the two, and may be biased where the strain changes the film's area by over 5%, as it does in this cell. The size of that bias wasn't calculated.", "warnings": ["A barrier below about 1 eV may be no barrier at all, since r²SCAN's Fermi level stops near its own conduction edge, which lies up to 0.8 eV below HSE06's.", "There is no Hubbard U, and no spin unless the metal is a magnet, so electrons that pass to the oxide's cations are poorly described.", "The film is perfectly ordered, and none of its elements is let gather at a face. Its contact angle is only formal."], "caution": "Some of these results are doubtful; see the notes after them.", "work_of_adhesion_J_per_m2": 0.81, "work_to_part_J_per_m2": 0.81, "work_to_part_before_sides_relax_J_per_m2": 1.81, "work_to_part_by_PET_MAD_J_per_m2": 0.49, "given_back_as_sides_relax_J_per_m2": {"film": 0.51, "ceramic": 0.49}, "contact_angle_degrees": 123, "metal_surface_energy_J_per_m2": 1.78, "ceramic_surface_energy_mean_of_both_faces_J_per_m2": 1.43, "first_layer_above_highest_ceramic_atom_angstrom": 2.21, "first_layer_to_nearest_ceramic_atom": {"N–Sr": {"least_angstrom": 2.75, "mean_angstrom": 3.1, "film_atoms": 8, "film_atoms_near_the_least": 5, "near_means_within_angstrom": 0.35}, "N–O": {"least_angstrom": 2.81, "mean_angstrom": 2.93, "film_atoms": 8, "film_atoms_near_the_least": 8, "near_means_within_angstrom": 0.35}, "N–Ti": {"least_angstrom": 4.55, "mean_angstrom": 4.81, "film_atoms": 8, "film_atoms_near_the_least": 6, "near_means_within_angstrom": 0.35}, "Ti–Sr": {"least_angstrom": 3.13, "mean_angstrom": 3.32, "film_atoms": 8, "film_atoms_near_the_least": 8, "near_means_within_angstrom": 0.35}, "Ti–O": {"least_angstrom": 1.9, "mean_angstrom": 2.89, "film_atoms": 8, "film_atoms_near_the_least": 2, "near_means_within_angstrom": 0.35}, "Ti–Ti": {"least_angstrom": 4.38, "mean_angstrom": 4.78, "film_atoms": 8, "film_atoms_near_the_least": 3, "near_means_within_angstrom": 0.35}}, "in_the_top_angstrom_of_a_cell_of_the_bare_face": "1 O and 1 Sr", "area_angstrom2": 75.9, "film_principal_strains": [0.0312, 0.0312], "angle_as_laid_between_film_shortest_in_plane_bond_and_face_shortest_repeat_degrees": 26.6, "k_mesh": [3, 3, 1], "electron_barrier_with_HSE06_edges_eV": 0.14, "ceramic_HSE06_gap_on_its_mesh_eV": 3.36, "barrier_range_over_the_middle_atoms_eV": 0.91, "barrier_definition": "The bulk's HSE06 conduction edge, lined up on the electrostatic potential at the slab's middle atoms, less the slab's r²SCAN+rVV10 Fermi level. The range is the span of those atoms' line-ups. That span is between single sites of a thin, relaxed slab, and isn't the mean's error. In 173 test designs the innermost atoms alone moved the mean by at most about 0.25 eV.", "bulk_HSE06_and_r2SCAN_edges_seconds_on_16_CPUs": 19, "structure_relaxed_by_PET_MAD": {"cell_angstrom": [[3.897, 7.794, 0.0], [-7.794, 3.897, 0.0], [0.0, 0.0, 29.816]], "elements": ["Sr", "Sr", "Sr", "Sr", "Sr", "O", "O", "O", "O", "O", "Ti", "Ti", "Ti", "Ti", "Ti", "O", "O", "O", "O", "O", "O", "O", "O", "O", "O", "Sr", "Sr", "Sr", "Sr", "Sr", "O", "O", "O", "O", "O", "Ti", "Ti", "Ti", "Ti", "Ti", "O", "O", "O", "O", "O", "O", "O", "O", "O", "O", "Sr", "Sr", "Sr", "Sr", "Sr", "O", "O", "O", "O", "O", "Ti", "Ti", "Ti", "Ti", "Ti", "O", "O", "O", "O", "O", "O", "O", "O", "O", "O", "Ti", "Ti", "Ti", "Ti", "Ti", "Ti", "Ti", "Ti", "N", "N", "N", "N", "N", "N", "N", "N", "Ti", "Ti", "Ti", "Ti", "Ti", "Ti", "Ti", "Ti", "N", "N", "N", "N", "N", "N", "N", "N", "Ti", "Ti", "Ti", "Ti", "Ti", "Ti", "Ti", "Ti", "N", "N", "N", "N", "N", "N", "N", "N", "Ti", "Ti", "Ti", "Ti", "Ti", "Ti", "Ti", "Ti", "N", "N", "N", "N", "N", "N", "N", "N"], "positions_angstrom": [[-3.94, 3.979, 15.171], [-3.907, 7.793, 15.139], [-3.855, 11.622, 15.17], [-0.065, 3.748, 15.153], [0.064, 7.944, 15.154], [-1.942, 1.937, 15.232], [-2.07, 5.871, 15.269], [-1.677, 9.968, 15.818], [-6.114, 5.647, 15.81], [2.072, 5.824, 15.269], [-1.952, 1.95, 13.377], [-1.934, 5.856, 13.451], [-1.934, 9.758, 13.2], [-5.865, 5.832, 13.198], [1.929, 5.84, 13.45], [-0.017, 9.769, 13.355], [-3.96, 5.875, 13.405], [-3.831, 9.717, 13.408], [0.019, 1.927, 13.351], [0.0, 5.846, 13.399], [-1.935, 3.912, 13.316], [-1.91, 7.866, 13.466], [-5.844, 3.899, 13.444], [-5.881, 7.726, 13.463], [1.934, 7.779, 13.308], [-3.804, 3.904, 11.29], [-3.9, 7.794, 11.28], [-0.096, -0.004, 11.29], [-0.039, 3.947, 11.305], [0.036, 7.745, 11.304], [-1.949, 1.949, 11.354], [-1.971, 5.892, 11.378], [-1.955, 9.753, 11.39], [-5.839, 5.836, 11.389], [1.972, 5.797, 11.378], [-1.949, 1.949, 9.406], [-1.949, 5.846, 9.406], [-1.949, 9.743, 9.406], [-5.846, 5.846, 9.406], [1.948, 5.846, 9.406], [-3.897, 1.949, 9.406], [-3.897, 5.846, 9.406], [-3.897, 9.743, 9.406], [0.0, 1.949, 9.406], [0.0, 5.846, 9.406], [-1.949, 3.897, 9.406], [-1.949, 7.794, 9.406], [-5.846, 3.897, 9.406], [1.948, 3.897, 9.406], [1.948, 7.794, 9.406], [-3.884, 3.912, 7.338], [-3.884, 7.809, 7.338], [-7.781, 3.912, 7.338], [0.014, 3.912, 7.338], [0.014, 7.809, 7.338], [-1.96, 1.939, 7.431], [-1.96, 5.836, 7.431], [-1.96, 9.734, 7.431], [-5.857, 5.836, 7.431], [1.937, 5.836, 7.431], [-1.901, 1.997, 5.595], [-1.901, 5.894, 5.595], [-1.901, 9.791, 5.595], [-5.798, 5.894, 5.595], [1.996, 5.894, 5.595], [-0.046, 9.705, 5.501], [-3.943, 5.808, 5.501], [-3.943, 9.705, 5.501], [-0.046, 1.911, 5.501], [-0.046, 5.808, 5.501], [-1.991, 3.857, 5.5], [-1.991, 7.754, 5.5], [-5.888, 3.857, 5.5], [1.906, 3.857, 5.5], [1.906, 7.754, 5.5], [1.505, 11.194, 18.174], [2.393, 8.325, 18.17], [-2.27, 13.346, 17.686], [-1.624, 10.068, 17.689], [-0.476, 7.276, 18.249], [4.375, 12.243, 18.246], [-4.503, 9.319, 18.167], [0.609, 14.096, 18.17], [3.426, 10.308, 17.964], [-3.489, 11.185, 17.883], [-0.404, 12.233, 17.884], [0.473, 9.218, 17.967], [1.417, 6.374, 18.059], [-1.432, 15.187, 17.955], [-2.463, 8.227, 17.958], [2.482, 13.15, 18.062], [2.414, 13.139, 20.172], [3.472, 10.21, 20.111], [-1.452, 15.068, 20.117], [-0.547, 12.17, 20.068], [0.424, 9.308, 20.113], [1.483, 6.379, 20.17], [-3.355, 11.246, 20.064], [-2.449, 8.351, 20.118], [1.457, 11.206, 20.113], [2.44, 8.314, 20.111], [-2.412, 13.166, 20.016], [-1.482, 10.25, 20.016], [-0.499, 7.328, 20.159], [4.398, 12.191, 20.157], [-4.389, 9.287, 20.114], [0.494, 14.129, 20.116], [1.463, 11.222, 22.203], [2.438, 8.299, 22.203], [-2.434, 13.17, 22.203], [-1.46, 10.248, 22.203], [-0.485, 7.325, 22.203], [4.386, 12.196, 22.203], [-4.382, 9.273, 22.203], [0.489, 14.145, 22.203], [3.412, 10.248, 22.203], [-3.408, 11.222, 22.203], [-0.485, 12.196, 22.203], [0.489, 9.273, 22.203], [1.463, 6.35, 22.203], [-1.46, 15.119, 22.203], [-2.434, 8.299, 22.203], [2.438, 13.17, 22.203], [2.438, 13.17, 24.316], [3.412, 10.248, 24.316], [-1.46, 15.119, 24.316], [-0.485, 12.196, 24.316], [0.489, 9.273, 24.316], [1.463, 6.35, 24.316], [-3.408, 11.222, 24.316], [-2.434, 8.299, 24.316], [1.463, 11.222, 24.316], [2.438, 8.299, 24.316], [-2.434, 13.17, 24.316], [-1.46, 10.248, 24.316], [-0.485, 7.325, 24.316], [4.386, 12.196, 24.316], [-4.382, 9.273, 24.316], [0.489, 14.145, 24.316]]}, "structure_relaxed_by_DFT": {"cell_angstrom": [[3.897, 7.794, 0.0], [-7.794, 3.897, 0.0], [0.0, 0.0, 29.816]], "elements": ["Sr", "Sr", "Sr", "Sr", "Sr", "O", "O", "O", "O", "O", "Ti", "Ti", "Ti", "Ti", "Ti", "O", "O", "O", "O", "O", "O", "O", "O", "O", "O", "Sr", "Sr", "Sr", "Sr", "Sr", "O", "O", "O", "O", "O", "Ti", "Ti", "Ti", "Ti", "Ti", "O", "O", "O", "O", "O", "O", "O", "O", "O", "O", "Sr", "Sr", "Sr", "Sr", "Sr", "O", "O", "O", "O", "O", "Ti", "Ti", "Ti", "Ti", "Ti", "O", "O", "O", "O", "O", "O", "O", "O", "O", "O", "Ti", "Ti", "Ti", "Ti", "Ti", "Ti", "Ti", "Ti", "N", "N", "N", "N", "N", "N", "N", "N", "Ti", "Ti", "Ti", "Ti", "Ti", "Ti", "Ti", "Ti", "N", "N", "N", "N", "N", "N", "N", "N", "Ti", "Ti", "Ti", "Ti", "Ti", "Ti", "Ti", "Ti", "N", "N", "N", "N", "N", "N", "N", "N", "Ti", "Ti", "Ti", "Ti", "Ti", "Ti", "Ti", "Ti", "N", "N", "N", "N", "N", "N", "N", "N"], "positions_angstrom": [[-3.946, 3.972, 15.082], [-3.899, 7.795, 15.089], [-3.849, 11.62, 15.083], [-0.064, 3.744, 15.086], [0.066, 7.941, 15.086], [-1.942, 1.936, 15.226], [-2.176, 5.884, 15.267], [-1.716, 9.93, 15.663], [-6.081, 5.669, 15.661], [2.176, 5.809, 15.267], [-1.949, 1.947, 13.343], [-1.942, 5.858, 13.425], [-1.93, 9.751, 13.194], [-5.865, 5.837, 13.193], [1.942, 5.833, 13.424], [-0.008, 9.765, 13.306], [-3.957, 5.874, 13.323], [-3.837, 9.715, 13.323], [0.008, 1.926, 13.299], [-0.0, 5.845, 13.449], [-1.936, 3.911, 13.3], [-1.909, 7.848, 13.412], [-5.845, 3.898, 13.362], [-5.885, 7.74, 13.41], [1.934, 7.777, 13.292], [-3.822, 3.906, 11.288], [-3.897, 7.794, 11.287], [-0.075, -0.01, 11.288], [-0.03, 3.936, 11.297], [0.03, 7.754, 11.297], [-1.95, 1.949, 11.334], [-1.952, 5.886, 11.366], [-1.939, 9.744, 11.363], [-5.853, 5.844, 11.362], [1.951, 5.802, 11.365], [-1.949, 1.949, 9.406], [-1.949, 5.846, 9.406], [-1.949, 9.743, 9.406], [-5.846, 5.846, 9.406], [1.948, 5.846, 9.406], [-3.897, 1.949, 9.406], [-3.897, 5.846, 9.406], [-3.897, 9.743, 9.406], [0.0, 1.949, 9.406], [0.0, 5.846, 9.406], [-1.949, 3.897, 9.406], [-1.949, 7.794, 9.406], [-5.846, 3.897, 9.406], [1.948, 3.897, 9.406], [1.948, 7.794, 9.406], [-3.884, 3.912, 7.338], [-3.884, 7.809, 7.338], [-7.781, 3.912, 7.338], [0.014, 3.912, 7.338], [0.014, 7.809, 7.338], [-1.96, 1.939, 7.431], [-1.96, 5.836, 7.431], [-1.96, 9.734, 7.431], [-5.857, 5.836, 7.431], [1.937, 5.836, 7.431], [-1.901, 1.997, 5.595], [-1.901, 5.894, 5.595], [-1.901, 9.791, 5.595], [-5.798, 5.894, 5.595], [1.996, 5.894, 5.595], [-0.046, 9.705, 5.501], [-3.943, 5.808, 5.501], [-3.943, 9.705, 5.501], [-0.046, 1.911, 5.501], [-0.046, 5.808, 5.501], [-1.991, 3.857, 5.5], [-1.991, 7.754, 5.5], [-5.888, 3.857, 5.5], [1.906, 3.857, 5.5], [1.906, 7.754, 5.5], [1.504, 11.178, 18.009], [2.383, 8.352, 18.003], [-2.258, 13.415, 17.557], [-1.633, 9.984, 17.557], [-0.447, 7.251, 18.1], [4.333, 12.258, 18.098], [-4.615, 9.355, 17.971], [0.707, 14.058, 17.977], [3.451, 10.281, 17.831], [-3.501, 11.138, 17.771], [-0.404, 12.272, 17.771], [0.435, 9.234, 17.831], [1.394, 6.391, 17.91], [-1.451, 15.199, 17.804], [-2.451, 8.208, 17.806], [2.494, 13.122, 17.914], [2.37, 13.129, 20.019], [3.499, 10.168, 19.967], [-1.424, 15.056, 19.975], [-0.584, 12.166, 19.902], [0.393, 9.342, 19.968], [1.524, 6.386, 20.016], [-3.323, 11.243, 19.897], [-2.481, 8.357, 19.976], [1.454, 11.201, 19.94], [2.436, 8.313, 19.938], [-2.414, 13.171, 19.85], [-1.49, 10.239, 19.851], [-0.498, 7.324, 19.991], [4.387, 12.188, 19.99], [-4.395, 9.287, 19.935], [0.491, 14.124, 19.937], [1.458, 11.218, 22.034], [2.432, 8.295, 22.034], [-2.439, 13.166, 22.034], [-1.465, 10.244, 22.034], [-0.49, 7.321, 22.034], [4.381, 12.192, 22.034], [-4.387, 9.269, 22.034], [0.484, 14.141, 22.034], [3.407, 10.244, 22.034], [-3.413, 11.218, 22.034], [-0.49, 12.192, 22.034], [0.484, 9.269, 22.034], [1.458, 6.346, 22.034], [-1.465, 15.115, 22.034], [-2.439, 8.295, 22.034], [2.432, 13.166, 22.034], [2.432, 13.166, 24.146], [3.407, 10.244, 24.146], [-1.465, 15.115, 24.146], [-0.49, 12.192, 24.146], [0.484, 9.269, 24.146], [1.458, 6.346, 24.146], [-3.413, 11.218, 24.146], [-2.439, 8.295, 24.146], [1.458, 11.218, 24.146], [2.432, 8.295, 24.146], [-2.439, 13.166, 24.146], [-1.465, 10.244, 24.146], [-0.49, 7.321, 24.146], [4.381, 12.192, 24.146], [-4.387, 9.269, 24.146], [0.484, 14.141, 24.146]]}, "notes_on_the_results": {"warnings": ["This interface has reacted: the film has pulled 2 O out of place, breaking each one's shortest bond to the ceramic. So these works are not those of an intact interface.", "The ceramic's top, from which the height is taken, is at its highest O, and 0.42 Å above the bare face's. Of the atoms in its outer 1 Å, 2 of 5 O have risen by 0.42 to 0.43 Å. The rest have kept their heights within 0.1 Å."]}, "run_times": ["search of a film's placings with PET-MAD (139 atoms): 151 s on 16 vCPUs (AMD EPYC).", "r²SCAN+rVV10 relaxation of a slab, 5 runs (64 to 139 atoms): 54 to 400 s each on 16 vCPUs (AMD EPYC).", "r²SCAN+rVV10 levels of a slab (139 atoms): 95 s on 16 vCPUs (AMD EPYC)."]}